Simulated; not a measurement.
{"formula": "NaBiSnS3", "space_group": "P2_1/m", "property": "electric field gradients and quadrupole couplings", "method": {"name": "r²SCAN+rVV10", "program": "dft", "known_error": "In our tests on 74 crystals, 83 quadrupole couplings of various elements lay typically 10% from the measured ones, and within 25% four times in five, though small ones can be far off."}, "notes": ["The gradients are for atoms at rest. Vzz is the tensor's principal value of largest size. A coupling is the size of eQVzz/h, for the isotope's tabulated quadrupole moment Q (Stone, IAEA, INDC(NDS)-0833, 2021, and for Bi arXiv:2503.19488). A site's number counts its element's sites in the structure's order. The gradients are calculated with harder PAW data than usual, which can change the gradients at elements other than Bi by about a tenth.", "Spin–orbit coupling is left out, which can move the gradients at and beside Bi and Sn. In our tests it moved some heavy elements' by next to nothing, and Bi's in Bi₂Se₃ by over half.", "The remaining notes are on the crystal's structure and ground state.", "Without spin–orbit coupling, the gap in r²SCAN+rVV10 of a compound of Pb, Bi or Po can be far wider than the real one, as it is in PbTe and Bi₂Te₃.", "With spin–orbit coupling a gap in r²SCAN+rVV10 is usually too narrow, so it needn't be nearer the real one than the gap without."], "caution": "Some of these results are doubtful; see the notes after them.", "structure": {"cell": {"a": 6.852, "b": 3.938, "c": 11.501, "beta": 104.08}, "sites": [["Na", "2e", 0.0636, 0.25, 0.1662], ["Bi", "2e", 0.5544, 0.25, 0.15], ["Sn", "2e", 0.3168, 0.25, 0.5465], ["S", "2e", 0.2309, 0.25, 0.9476], ["S", "2e", 0.6275, 0.25, 0.7402], ["S", "2e", 0.8591, 0.25, 0.367]], "relaxed_in": "r²SCAN+rVV10", "starting_structure": "a calculated one from the Alexandria database"}, "values": {"sites": {"Na": {"Vzz_1e21_V_per_m2": 0.3, "asymmetry": 0.31, "isotope": "23Na", "quadrupole_coupling_size_MHz": 0.759, "highest_NQR_line_MHz": 0.385}, "Bi": {"Vzz_1e21_V_per_m2": 4.13, "asymmetry": 0.09, "Vzz_axis": "towards a neighbouring S", "isotope": "209Bi", "quadrupole_coupling_size_MHz": 42.2, "highest_NQR_line_MHz": 7.02}, "Sn": {"Vzz_1e21_V_per_m2": -14.9, "asymmetry": 0.39}, "S1": {"Vzz_1e21_V_per_m2": 1.69, "asymmetry": 0.83, "isotope": "33S", "quadrupole_coupling_size_MHz": 2.83, "highest_NQR_line_MHz": 1.57}, "S2": {"Vzz_1e21_V_per_m2": 0.35, "asymmetry": 0.53, "isotope": "33S", "quadrupole_coupling_size_MHz": 0.585, "highest_NQR_line_MHz": 0.305}, "S3": {"Vzz_1e21_V_per_m2": 3.4, "asymmetry": 0.65, "isotope": "33S", "quadrupole_coupling_size_MHz": 5.7, "highest_NQR_line_MHz": 3.05}}}, "ground_state": {"method": "r²SCAN+rVV10", "program": "dft", "energy_above_hull_meV_per_atom": 55, "magnetic_order": "none"}, "notes_on_the_results": {"notes": ["By Löwdin's projections, Bi's p orbital along the axis of Vzz holds 0.72 electrons, and the two across it 0.73 each on average. These counts move charge from anions to cations, so they compare only between sites with like neighbours, and to about 0.03 electron. In our tests an imbalance of under 0.2 electron followed the gradient poorly.", "Where the asymmetry is near 1, Vzz's sign and axis say little."]}, "run_times": {"this_property": ["r²SCAN+rVV10 single point with electric field gradients (12 atoms, 144 k-points, 800 eV cutoff): 36 s on 16 vCPUs (Intel Xeon).", "r²SCAN+rVV10 single point (12 atoms, 144 k-points): 19 s on 16 vCPUs (Intel Xeon).", "Together these used 15 vCPU-minutes."]}}